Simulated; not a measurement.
{"formula": "Tl3CeSb2S6", "space_group": "C2/m", "property": "Bader charges", "method": {"name": "r²SCAN+rVV10, with Bader's analysis of the density", "program": "our DFT code", "known_error": "In our tests on over 100 crystals, our DFT code's and VASP's mean charges of an element differed by 0.01 e in the median, and by about 0.3 e at most, in perchlorates, where our DFT code's match a calculation with all the electrons."}, "notes": ["A Bader charge is not an oxidation state: in a salt it's usually smaller, and in an alloy it also counts how the atoms share the space.", "Our own script averages the atoms' charges, and gives any maximum of the density on a bond between two like atoms of a non-metal or metalloid to those atoms.", "The values leave out spin–orbit coupling.", "The remaining notes are on the crystal's structure and ground state.", "r²SCAN leaves the 4f electron of trivalent Ce at the Fermi level, which can make an insulator a metal. A partly filled 4f shell has several states in r²SCAN, and a calculation can end in one that is up to 0.1 eV per atom above the lowest.", "r²SCAN+rVV10 can give a metal moments that are too large, or that the real one lacks, and can choose the wrong order."], "caution": "Some of these results are doubtful; see the notes after them.", "structure": {"cell": {"a": 7.065, "b": 12.2, "c": 7.706, "beta": 107.7}, "sites": [["Tl", "2a", 0, 0, 0], ["Tl", "4g", 0, 0.3356, 0], ["Ce", "2d", 0, 0.5, 0.5], ["Sb", "4h", 0, 0.166, 0.5], ["S", "4i", 0.2239, 0, 0.7019], ["S", "8j", 0.241, 0.3292, 0.7074]], "relaxed_in": "r²SCAN+rVV10", "starting_structure": "a calculated one from the Alexandria database"}, "values": {"mean_charges_e": null}, "ground_state": {"method": "r²SCAN+rVV10", "program": "our DFT code", "energy_above_hull_meV_per_atom": 31, "magnetic_order": "ferromagnetic", "kind_of_order_is_decided_in_this_method": false}, "notes_on_the_results": {"notes": ["A run for this analysis departs from the ground state's: a moment differs by 1.99 μB. So one of the two isn't converged, or they are in different states. For that reason its figures, which follow, don't count as the crystal's values.", "Bader charges, in e, as each element's mean: Tl +0.59, Ce +1.85, Sb +1.28 and S −1.03.", "The atoms' regions have mean volumes, in Å³, of: Tl 29.7, Ce 20.4, Sb 20.4 and S 27.7.", "The remaining notes are on the crystal's structure and ground state.", "The magnetic order is undecided, since the lowest states are too close to rank with confidence.", "The magnetic order is in doubt, since the runs that ranked the orders may have filled the orbitals differently.", "The ground state's Fermi level lies about 0.2 eV above a gap of about 0.9 eV, with 1 electron between them for every 12 atoms.", "Spin–orbit coupling takes the ground state's density of states at the Fermi level from 0.04 to 0.23 per eV per atom."]}, "run_times": {"this_property": ["Our DFT code, r²SCAN+rVV10 single point with Bader charges (12 atoms, 294 k-points, spin-polarised): 3.5 min on 16 vCPUs (Intel Xeon)."]}}